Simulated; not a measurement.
{"formula": "NaLiPo", "space_group": "Pnma", "property": "spin–orbit splittings at the band edges", "method": {"name": "r²SCAN with spin–orbit coupling", "program": "dft", "known_error": "In our tests on 11 semiconductors with no atom heavier than tellurium, r²SCAN's split-off energies were typically 5% under the measured ones (in Carrier and Wei, arXiv:cond-mat/0403409), while its gaps are usually too narrow, and its spin splittings have had only one test against measurement (Sakano et al., arXiv:1205.3005)."}, "notes": ["The bands, and so the gap, were made self-consistent with spin–orbit coupling, with no atom moved.", "The crystal has an inversion, which with time reversal keeps every level twofold, so no band's spins are split.", "The remaining notes are on the crystal's structure and ground state.", "Nearly all the compounds of Po from which the hull is built are copies of like elements' compounds, so a missing competing phase is likelier than usual.", "Without spin–orbit coupling, the gap in r²SCAN+rVV10 of a compound of Pb, Bi or Po can be far wider than the real one, as it is in PbTe and Bi₂Te₃.", "With spin–orbit coupling a gap in r²SCAN+rVV10 is usually too narrow, so it needn't be nearer the real one than the gap without."], "structure": {"cell": {"a": 7.838, "b": 4.685, "c": 8.54}, "sites": [["Na", "4c", 0.0164, 0.25, 0.1855], ["Li", "4c", 0.1418, 0.25, 0.5701], ["Po", "4c", 0.272, 0.25, 0.8909]], "relaxed_in": "r²SCAN+rVV10", "starting_structure": "a guess, made by putting other elements into another crystal's structure, with its cell estimated from like compounds, by learned potentials and a fit to DFT's volumes"}, "values": {"r²SCAN_gap_without_the_coupling_eV": 1.95, "r²SCAN_gap_with_the_coupling_eV": 1.28, "valence_top_at": "Γ", "conduction_bottom_at": "Γ", "valence_spin_splitting_meV": 0, "valence_spin_splitting_coefficient_α_eV_Å": 0, "conduction_spin_splitting_meV": 0, "conduction_spin_splitting_coefficient_α_eV_Å": 0}, "ground_state": {"method": "r²SCAN+rVV10", "program": "dft", "energy_above_hull_meV_per_atom": 0, "magnetic_order": "none"}, "notes_on_the_results": {"notes": ["Without the coupling, the valence edge at Γ has three levels within 119 meV. With it, the second pair of levels there lies 85 meV lower than the first, and the third 638 meV lower. The closest fit to one threefold level has a split-off energy of 589 meV. That doesn't count as a value, since without the coupling another level lies 365 meV lower, and the coupling here may be strong enough to mingle the two.", "Without the coupling, the conduction edge isn't a threefold level that lies clear of the other bands, so it gets no split-off energy."]}, "run_times": {"this_property": ["r²SCAN single point, 2 runs (12 atoms): 11 s (45 k-points) and 24 s (128 k-points) on 4 vCPUs (Intel Xeon).", "r²SCAN single point with band energies (12 atoms, 45 k-points, bands at 67 k-points): 16 s on 16 vCPUs (Intel Xeon).", "r²SCAN single point with band energies, 2 runs (12 atoms, 45 k-points): 18 s (bands at 4 k-points) and 21 s (bands at 7 k-points) on 4 vCPUs (Intel Xeon).", "r²SCAN+SOC single point with band energies (12 atoms, 45 k-points, with a search for the band edges over many further k-points): 2.1 min on 16 vCPUs (AMD EPYC).", "Together these used 42 vCPU-minutes."]}}